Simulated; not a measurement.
{"formula": "P", "space_group": "Cmce", "property": "effective masses", "method": {"name": "HSE06 with spin–orbit coupling and without phonons, as the bare bands' conductivity masses, averaged over each edge's carriers at 300 K", "program": "dft"}, "notes": ["Coordinates of k are in the reciprocal axes of the conventional cell."], "caution": "Some of these results are doubtful; see the notes after them.", "structure": {"cell": {"a": 3.302, "b": 10.695, "c": 4.467}, "sites": [["P", "8f", 0, 0.0991, 0.0851]], "relaxed_in": "r²SCAN+rVV10", "starting_structure": "a measured one from the Crystallography Open Database"}, "values": {"electron_mass_mₑ": 0.22, "electron_mass_in_the_lightest_direction_mₑ": 0.14, "electron_mass_in_the_heaviest_direction_mₑ": 1.2, "electron_density_of_states_mass_mₑ": 0.29, "effective_density_of_conduction_states_at_300_K_per_cm3": 3.9e+18, "hole_mass_mₑ": 0.25, "hole_mass_in_the_lightest_direction_mₑ": 0.12, "hole_mass_in_the_heaviest_direction_mₑ": 0.92, "hole_density_of_states_mass_mₑ": 0.32, "effective_density_of_valence_states_at_300_K_per_cm3": 4.6e+18}, "measured": ["The measured electron mass is 1 mₑ, along a, by time- and angle-resolved photoemission, on a single crystal (Nurmamat et al., Scientific Reports, 2018). In this crystal's measurements the axes have been renamed where needed, so that a, b and c should be those of about 3.32, 10.48 and 4.38 Å. The papers and the calculated cell may name them otherwise.", "The measured hole mass is 0.648 mₑ, along a, by cyclotron resonance, on a single crystal (quoted by Li et al., arXiv:1411.6572, 2014). In this crystal's measurements the axes have been renamed where needed, so that a, b and c should be those of about 3.32, 10.48 and 4.38 Å. The papers and the calculated cell may name them otherwise.", "The measured hole mass is 0.28 mₑ, along b, by cyclotron resonance, on a single crystal (quoted by Li et al., arXiv:1411.6572, 2014). In this crystal's measurements the axes have been renamed where needed, so that a, b and c should be those of about 3.32, 10.48 and 4.38 Å. The papers and the calculated cell may name them otherwise.", "The measured hole mass is 0.076 mₑ, along c, by cyclotron resonance, on a single crystal (quoted by Li et al., arXiv:1411.6572, 2014). In this crystal's measurements the axes have been renamed where needed, so that a, b and c should be those of about 3.32, 10.48 and 4.38 Å. The papers and the calculated cell may name them otherwise.", "Measured: electron mass 0.291 m_e (black phosphorus, single crystal, cyclotron mass, field perpendicular to ac plane, 1.3-3.2 meV, cyclotron resonance).", "Measured: electron mass 0.103 m_e (black phosphorus, single crystal, cyclotron mass, field perpendicular to bc plane, 1.3-3.2 meV, cyclotron resonance).", "Measured: electron mass 0.33 m_e (black phosphorus, single crystal, cyclotron mass, field perpendicular to ac plane, 10.4 meV, cyclotron resonance).", "Measured: hole mass 0.17 m_e (black, principal component 1).", "Measured: hole mass 0.146 m_e (black phosphorus, single crystal, cyclotron mass, field perpendicular to bc plane, 1.3-3.2 meV, cyclotron resonance).", "Measured: hole mass 0.436 m_e (black phosphorus, single crystal, cyclotron mass, field perpendicular to ab plane, 10.4 meV, cyclotron resonance)."], "ground_state": {"method": "r²SCAN+rVV10", "program": "dft", "energy_above_hull_meV_per_atom": 0, "magnetic_order": "none"}, "notes_on_the_results": {"notes": ["Electrons at 300 K, from the DFT code's levels in HSE06, with spin–orbit coupling. The sums are on a k-mesh of 42,240 points, which is filled where there are carriers. HSE06's levels were found at 210 distinct points, and give a gap of 0.41 eV. The electrons lie in one valley at the zone-boundary point k = (0, 1, 0). Another minimum is 0.15 eV further from the gap, in four valleys near k = (0.32, 0.59, 0).", "Over all their valleys, the conductivity mass is 0.14 mₑ along c, 0.17 along b and 1.18 along a, with a harmonic mean of 0.22. Within the layers the mass runs from 0.14 mₑ along c to 1.18 along a, with a harmonic mean of 0.25. The density-of-states mass is 0.29 mₑ, and so the complexity factor is 1.5, which is that mass over the conductivity mass's harmonic mean in all three directions, both unrounded, to the power 3/2. Among the calculated states within 0.1 eV of the edge and the valleys within 0.2 eV, the next band lies at least 0.71 eV higher at the same wavevector.", "HSE06 can misplace one valley against another by 0.1 eV. The assured values, the least that are left with any one moved that far, though none beyond 0.2 eV is moved towards the edge, are 0.29 mₑ for the density-of-states mass and 1.5 for the complexity factor. With such a move either way, of the farther valleys too, or with none, the conductivity mass is estimated at 0.14 to 0.17 mₑ in whichever direction is then lightest, and 0.60 to 1.22 in the heaviest.", "The least direct gap is only 0.41 eV. Light masses often go nearly as that gap, and then share HSE06's error in it. Their mean at 300 K can be well above the mass at the edge itself.", "Holes at 300 K, from the DFT code's levels in HSE06, with spin–orbit coupling. The sums are on a k-mesh of 43,008 points, which is filled where there are carriers. HSE06's levels were found at 66 distinct points, and give a gap of 0.41 eV. The holes lie in one valley at the zone-boundary point k = (0, 1, 0).", "Over all their valleys, the conductivity mass is 0.12 mₑ along c, 0.33 along b and 0.92 along a, with a harmonic mean of 0.25. Within the layers the mass runs from 0.12 mₑ along c to 0.92 along a, with a harmonic mean of 0.22. The density-of-states mass is 0.32 mₑ, and so the complexity factor is 1.5, which is that mass over the conductivity mass's harmonic mean in all three directions, both unrounded, to the power 3/2. Among the calculated states within 0.1 eV of the edge, the next band lies at least 1.81 eV lower at the same wavevector.", "The remaining notes are on the crystal's structure and ground state.", "The ground state's bands, in r²SCAN+rVV10, touch or overlap only slightly, and that functional can close a real gap."], "on_the_method": {"known_error": "We have no test on so narrow a gap, and in our tests on 15 crystals without moments and with gaps over 1 eV, HSE06's electron masses were typically 10% from the measured ones, while holes' are less sure."}}, "run_times": {"this_property": ["HSE06 single point with band energies, 3 runs (4 atoms, 300 k-points): from 18 s to 43 s (both of those: bands at 4 k-points) on 16 vCPUs, summing to 81 s.", "r²SCAN single point with band energies, 2 runs (4 atoms, 72 k-points, bands at 101 k-points): 4 to 8 s each on 4 vCPUs (Intel Xeon).", "HSE06+SOC single point with band energies, 21 runs (4 atoms, 135 k-points): from 37 s (bands at 3 k-points) to 14 min (bands at 39 k-points) on 16 vCPUs, summing to 60 min.", "Together these used 16 vCPU-hours."]}}